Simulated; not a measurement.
{"formula": "BaAg2Hg2O4", "space_group": "P4/nbm", "property": "quasiparticle band gap", "method": {"name": "G₀W₀ from r²SCAN with the DFT code's correction for the incomplete basis, without phonons or spin–orbit coupling, but for the values that name the coupling", "program": "The DFT code, with the basis correction from", "known_error": "In our tests on 29 compounds of Ag, G₀W₀ from r²SCAN with the basis correction and the self-energy's diagonal alone missed 16 measured band gaps by 0.2 eV on average (by 7% in the median) and by 0.4 at worst, and was too wide in 4 and too narrow in 12. It lay from 0.27 eV below to 0.70 eV above the 13 measured optical gaps, which excitons can lower, and differed from them by 9% in the median. Spin–orbit coupling was included in those tests."}, "notes": ["For the gap with spin–orbit coupling, each band edge is moved as the coupling moves it in r²SCAN.", "Excitons absorb light below this gap: by some tens of meV in a covalent semiconductor, by up to several tenths of an eV in an oxide, and by 1 to 4 eV where molecular ions or separate groups, such as NO₂⁻ or VO₄³⁻, hold them."], "structure": {"origin_choice": 2, "cell": {"a": 6.821, "c": 7.091}, "sites": [["Ag", "4e", 0, 0, 0], ["Ba", "2b", 0.25, 0.25, 0.5], ["Hg", "4h", 0.75, 0.25, 0.2795], ["O", "8m", 0.0419, 0.9581, 0.2887]], "relaxed_in": "r²SCAN", "starting_structure": "a measured one from the Crystallography Open Database"}, "values": {"band_gap_eV": 2.47, "gap_type": "indirect", "valence_top_at": "Z", "conduction_bottom_at": "Γ", "least_direct_gap_eV": 2.88, "least_direct_gap_at": "Γ", "numerical_error_eV": 0.26, "quasiparticle_weight_at_valence_top": 0.74, "quasiparticle_weight_at_conduction_bottom": 0.81, "gap_between_the_same_states_in_r²SCAN_eV": 1.47, "gap_between_the_same_states_with_bare_exchange_eV": 8.1, "band_gap_with_spin_orbit_eV": 2.38, "least_direct_gap_with_spin_orbit_eV": 2.79}, "ground_state": {"method": "r²SCAN", "program": "dft", "energy_above_hull_meV_per_atom": 0, "band_gap_eV": 1.47, "band_gap_with_spin_orbit_eV": 1.39, "magnetic_order": "none"}, "notes_on_the_results": {"notes": ["On 32 k-points, with the screening and the empty bands cut off at 100 eV, G₀W₀'s gap is an unconverged 1.82 eV between the final edge states. Extrapolating the mesh, from 16 and 32 points, changes that by 0.00 eV. The DFT code's own correction for the incomplete basis, taken from two further runs on that finer mesh, one without it and one with it and with the program's own choice of bands and screening cutoff, changes it by +0.65 eV. The numerical error is about ±0.26 eV, mostly from the basis. The basis's share of that error isn't measured for this crystal, but is taken as 40% of the correction, and at least 0.25 eV.", "The compact d levels of Ag and Hg converge very slowly with the basis in GW, so where they form a band edge, the gap rests on the DFT code's correction for that basis, and may be off by a few tenths of an eV. Its accuracy isn't established for Hg, where the error may be larger.", "As is usual, this G₀W₀ takes only the self-energy's diagonal, and linearises the quasiparticle equation. The weights Z are from the runs without the basis correction.", "The DFT code gives the quasiparticle levels and their correction for the basis, and our own scripts extrapolate them in k-points and interpolate them onto a denser mesh of k-points."]}, "run_times": {"this_property": ["G₀W₀@r²SCAN quasiparticle energies with their ground state, 2 runs (18 atoms, 861 bands, 100 eV screening cutoff): 15 s (16 k-points) and 30 s (32 k-points) on 16 vCPUs (AMD EPYC).", "r²SCAN single point with band energies (18 atoms, 36 k-points, bands at 5 k-points): 13 s on 4 vCPUs (Intel Xeon).", "G₀W₀@r²SCAN quasiparticle energies without the basis correction, with their ground state (18 atoms, 32 k-points, 861 bands, 100 eV screening cutoff): 4.1 min on 4 vCPUs (Intel Xeon).", "G₀W₀@r²SCAN quasiparticle energies with the basis correction, with their ground state (18 atoms, 32 k-points, 553 bands, 100 eV screening cutoff): 3.7 min on 4 vCPUs (Intel Xeon).", "r²SCAN+SOC single point with band energies (18 atoms, 36 k-points, with a search for the band edges over many further k-points): 13 s on 16 vCPUs (AMD EPYC).", "Together these used 47 vCPU-minutes."]}}